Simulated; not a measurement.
{"formula": "K8(H6TeO6)(P8O24)·2H2O", "space_group": "P-1", "property": "effective masses", "method": {"name": "r²SCAN without spin–orbit coupling or phonons, as the bare bands' conductivity masses, averaged over each edge's carriers at 300 K", "program": "The DFT code and BoltzTraP2 26.3.1"}, "notes": ["A carrier's mass is the harmonic mean over directions.", "The distance to the next band is the least at one k-point, among the states within 0.1 eV of the edge.", "A density-of-states mass gives the effective density of states at 300 K, and can lie under the conductivity mass where a band isn't parabolic.", "Values are capped at 50 mₑ. A heavier mass is only rough, and the interpolation's noise can make it far too light.", "Coordinates of k are in the reciprocal axes of the conventional cell.", "The remaining notes are on the crystal's structure and ground state.", "The gap in r²SCAN is typically 20 to 30% too narrow, by our tests."], "caution": "Some of these results are doubtful; see the notes after them.", "structure": {"cell": {"a": 7.539, "b": 10.64, "c": 11.283, "alpha": 66.97, "beta": 79.85, "gamma": 71.48}, "sites": [["K", "2i", 0.0778, 0.6179, 0.0218], ["K", "2i", 0.1594, 0.5871, 0.355], ["K", "2i", 0.2592, 0.1087, 0.5623], ["K", "2i", 0.3668, 0.0843, 0.151], ["H", "2i", 0.0496, 0.6597, 0.7096], ["H", "2i", 0.1501, 0.8903, 0.8366], ["H", "2i", 0.179, 0.1589, 0.84], ["H", "2i", 0.1597, 0.34, 0.2613], ["H", "2i", 0.3004, 0.8253, 0.0646], ["P", "2i", 0.2887, 0.805, 0.4669], ["P", "2i", 0.3721, 0.3202, 0.6713], ["P", "2i", 0.4313, 0.4209, 0.8652], ["P", "2i", 0.4353, 0.7191, 0.7207], ["Te", "1a", 0, 0, 0], ["O", "2i", 0.024, 0.9035, 0.8812], ["O", "2i", 0.0428, 0.1681, 0.8627], ["O", "2i", 0.0422, 0.3662, 0.2207], ["O", "2i", 0.1022, 0.8098, 0.4379], ["O", "2i", 0.2076, 0.3813, 0.5911], ["O", "2i", 0.264, 0.9308, 0.0254], ["O", "2i", 0.2956, 0.3657, 0.9697], ["O", "2i", 0.2944, 0.7315, 0.6222], ["O", "2i", 0.358, 0.9332, 0.4225], ["O", "2i", 0.3664, 0.8457, 0.76], ["O", "2i", 0.3631, 0.6478, 0.1223], ["O", "2i", 0.3666, 0.3195, 0.3299], ["O", "2i", 0.379, 0.4364, 0.7267], ["O", "2i", 0.3878, 0.5876, 0.8419], ["O", "2i", 0.3902, 0.1791, 0.7777], ["O", "2i", 0.4383, 0.6816, 0.4211]], "relaxed_in": "r²SCAN", "starting_structure": "a measured one from the Crystallography Open Database"}, "values": {"electron_mass_mₑ": 3.1, "electron_masses_by_direction_mₑ": {"at 2° from a": 1.9, "at 14° from the normal to the ac plane": 4.0, "at 8° from the normal to the ab plane": 5.8}, "electron_density_of_states_mass_mₑ": 2.4, "effective_density_of_conduction_states_at_300_K_per_cm3": 9.1e+19, "conduction_bottom_at": "Γ", "distance_to_the_next_conduction_band_eV": 1.58, "hole_mass_mₑ": "over 50", "hole_masses_by_direction_mₑ": {"along a": "over 50", "at 19° from b": "over 50", "normal to the ab plane": "over 50"}, "hole_density_of_states_mass_mₑ": 21, "effective_density_of_valence_states_at_300_K_per_cm3": 2.4e+21, "valence_top_at": "zone-boundary point k = (0.5, 0, 0.5)", "distance_to_the_next_valence_band_eV": 0.0}, "ground_state": {"method": "r²SCAN", "program": "dft", "energy_above_hull_meV_per_atom": 26, "magnetic_order": "none"}, "notes_on_the_results": {"notes": ["Holes, whose edge lies at the zone-boundary point k = (0.5, 0, 0.5): 58 mₑ along a, 170 at 19° from b and 350 normal to the ab plane, with a harmonic mean of 120. Their density-of-states mass, with all bands and valleys, is 21.0 mₑ. At the edge's own wavevector, the next band lies 0.01 eV lower. Among the states within 0.1 eV of the edge, that vertical distance falls to zero.", "The remaining notes are on the crystal's structure and ground state.", "Learned potentials relaxed some other structures of this formula and put them higher, and DFT didn't calculate them, so one may still be lower."], "on_the_method": {"known_error": "We have no test on bands as narrow as its electrons' and holes', whose masses depend strongly on the functional, and whose real carriers often hop as small polarons."}}, "run_times": {"this_property": ["r²SCAN single point with band energies, 5 runs (59 atoms, 18 k-points): from 14 s (bands at 7 k-points) to 2.4 min (bands at 320 k-points) on 16 vCPUs (AMD EPYC), summing to 7.6 min.", "BoltzTraP2, band interpolation and Boltzmann transport (59 atoms, 12 bands, 170 irreducible k-points): 4 s on 4 vCPUs (AMD EPYC).", "Together these used 2.0 vCPU-hours."]}}